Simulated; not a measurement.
{"formula": "Ti4CO5", "space_group": "C2/m", "property": "surface energy and work function", "of": {"face": "(0 0 1)", "terminations": ["O, with Ti at 0.33 Å beneath it as cut", "O, with O at 1.08 Å and Ti at 1.42 Å beneath it as cut"]}, "method": {"name": "r²SCAN+U (U = 1.4 eV on Ti) on a slab", "program": "dft", "known_error": "In our r²SCAN tests, work functions were 0.2 eV too low on average and up to 0.7 (37 faces of 16 crystals), and five elements' mean surface energies within 21% of measurement; compounds' are untested. No slab in those tests had a U."}, "notes": ["The surface stress is rough: in our test on one face of a metal, it went from 0.8 to 1.9 N/m with the mesh and the thickness.", "The cut breaks 10.5 Ti–O (2.09 Å) bonds per nm², for the two new faces together.", "The slab's two sides differ, so its energy and stress are their means, and any pair of numbers is in the order of the terminations.", "With a U, the d or f electrons at a face may have several states, and no other was sought.", "The slab is bare and stoichiometric. A learned potential (PET-OMat) chose its cut and starting positions, from which r²SCAN+U relaxed it, with its middle held. A reconstruction may have been missed, and no other thickness was tried."], "caution": "The crystal's structure or ground state is in some doubt; see the notes after the results.", "structure": {"cell": {"a": 12.669, "b": 2.996, "c": 5.975, "beta": 105.33}, "sites": [["Ti", "4i", 0.17, 0, 0.119], ["Ti", "4i", 0.4956, 0, 0.2541], ["C", "2a", 0, 0, 0], ["O", "2c", 0, 0, 0.5], ["O", "4i", 0.3327, 0, 0.1271], ["O", "4i", 0.3377, 0, 0.6876]], "relaxed_in": "r²SCAN+U (U = 1.4 eV on Ti)", "starting_structure": "a calculated one from the Alexandria database", "slab": {"atoms": 30, "thickness_A": 17.3, "surface_cell": {"a": 3.0, "b": 6.51, "gamma": 76.7}}}, "values": {"mean_surface_energy_J_per_m2": 1.02, "work_function_eV": [3.12, 5.64], "mean_tensile_surface_stress_averaged_over_directions_N_per_m": -0.5, "outer_atoms_move_out_from_slab_middle_A": [{"O": 0.08}, {"O": -0.19}]}, "ground_state": {"method": "r²SCAN+U", "program": "dft", "energy_above_hull_meV_per_atom": 53, "magnetic_order": "none"}, "notes_on_the_results": {"notes": ["Another cut of this face gives 0.84 J/m².", "The remaining notes are on the crystal's structure and ground state.", "The crystal comes out as a metal with its U, which suits insulators: a U favours moments, and an order of charges or orbitals that would open a gap can be missed."]}, "run_times": {"this_property": ["The learned potential PET-OMat, first guess at the structure, which DFT may not use (10 atoms): 9 s on 4 vCPUs (AMD EPYC).", "The learned potential PET-OMat, screening and relaxations of candidate slabs, 3 runs (at most 112 atoms): from 39 s (1 face) to 3.5 min (16 faces) on 16 vCPUs, summing to 6.2 min.", "r²SCAN+U relaxation in a fixed cell, 4 runs (cell with vacuum): from 32 s (30 atoms, 91 k-points, 6 steps) to 2.3 min (60 atoms, 42 k-points, 11 steps) on 16 vCPUs (AMD EPYC), summing to 5.9 min.", "r²SCAN+U single point, 8 runs: from 30 s (10 atoms, 2,090 k-points) to 1.9 min (60 atoms, 90 k-points, cell with vacuum) on 16 vCPUs, summing to 9.2 min.", "Together these used 5.7 vCPU-hours.", "These runs were for 4 cuts of its faces together."]}}